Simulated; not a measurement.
{"formula": "Na2CdGe2S6", "space_group": "Cc", "property": "an insulator's quasiparticle gap, as photoemission measures it", "method": {"name": "G₀W₀, starting from the crystal as relaxed in r²SCAN", "program": "dft", "settings": {"start": "PBE"}, "as_run": ["G₀W₀ from PBE, by the DFT code, on the structure that r²SCAN relaxed in the DFT code, with the screening's full dependence on frequency and without spin–orbit coupling or phonons."], "by_quantity": ["band gap, least direct gap: G₀W₀ from PBE"], "in_general": "One step of many-body perturbation theory corrects a starting functional's band edges for screened exchange and correlation. Excitons, phonons and spin–orbit coupling, which usually lower absorption edges, are left out. Started from r²SCAN it averaged 0.1 eV above 24 simple solids' measured gaps, and started from HSE06 0.3, scattering by 0.2. From r²SCAN, shallow filled d levels left gaps too narrow, by 1.4 eV in CuCl and 0.5 in ZnO, probably partly because our basis is incomplete. The DFT code calculates the quasiparticle levels. Our own scripts extrapolate them in plane waves and k-points, interpolate the corrections onto the crystal's denser bands, and for heavy atoms may estimate spin–orbit coupling from its effect in r²SCAN.", "caveats": ["One step of GW depends on its start. From PBE it usually leaves gaps too narrow, most with shallow filled d levels, or where it more than doubles PBE's gap."]}, "notes": ["G₀W₀ from PBE, by the DFT code, on the structure that r²SCAN relaxed in the DFT code, with the screening's full dependence on frequency and without spin–orbit coupling or phonons."], "values": {"band_gap_by_G₀W₀_from_PBE_in_eV": 3.77, "least_direct_gap_by_G₀W₀_from_PBE_in_eV": 3.77, "excess_of_the_least_direct_gap_over_the_band_gap_by_G₀W₀_from_PBE_in_eV": 0}, "structure": {"cell": {"a": 7.338, "b": 12.692, "c": 11.657, "beta": 98.74}, "sites": [["Na", "4a", 0, 0.0091, 0], ["Na", "4a", 0.109, 0.3001, 0.6366], ["Cd", "4a", 0.1693, 0.2503, 0.2895], ["Ge", "4a", 0.0419, 0.6385, 0.512], ["Ge", "4a", 0.3565, 0.0234, 0.7637], ["S", "4a", 0.0962, 0.0553, 0.2746], ["S", "4a", 0.1125, 0.4327, 0.8468], ["S", "4a", 0.304, 0.3417, 0.1265], ["S", "4a", 0.3497, 0.1864, 0.8159], ["S", "4a", 0.3707, 0.2804, 0.485], ["S", "4a", 0.3908, -0.0012, 0.575]], "relaxed_in": "r²SCAN", "starting_structure": "a measured one from the Crystallography Open Database"}, "notes_on_the_results": {"notes": ["Band gap by G₀W₀: 3.77 eV, direct, at Γ.", "In PBE, G₀W₀'s two edge states lie 2.34 eV apart. With bare exact exchange in place of PBE's exchange and correlation they would lie 9.5 eV apart, so screening takes back 5.7 eV. The quasiparticles' weights Z are 0.75 at the top and 0.79 at the bottom.", "Convergence: 12 k-points, with the screening and the empty bands cut off at 100 eV, give an unconverged 3.73 eV. Extrapolating the mesh, from 4 and 12 points, changes that by +0.01 eV. Extrapolating the basis, by runs with harder PAW files and cutoffs of up to 260 eV on a coarser mesh, and by a remainder that is fitted to higher cutoffs in small cells, changes it by +0.03 eV. The numerical error is about ±0.06 eV, mostly from the basis.", "Spin–orbit coupling changes r²SCAN's gap by under 0.02 eV."], "on_the_method": {"caveats": ["The numerical error is about ±0.06 eV, mostly from the basis."], "uncertainty_of_the_calculation": {"band gap": "0.06 eV"}}}, "run_times": {"this_calculation": ["G₀W₀@PBE quasiparticle energies with their ground state, 4 runs (22 atoms): from 89 s (4 k-points, 1,320 bands, 100 eV screening cutoff) to 14 min (3 k-points, 2,684 bands, 165 eV screening cutoff) on 16 vCPUs (AMD EPYC), summing to 33 min.", "G₀W₀@PBE quasiparticle energies with their ground state (22 atoms, 3 k-points, 1,320 bands, 100 eV screening cutoff): 12 min on 4 vCPUs (Intel Xeon).", "G₀W₀@PBE quasiparticle energies with their ground state (22 atoms, 3 k-points, 5,210 bands, 260 eV screening cutoff): 60 min on 60 vCPUs (AMD EPYC).", "r²SCAN single point with band energies (22 atoms, 18 k-points, bands at 4 k-points): 18 s on 4 vCPUs (Intel Xeon).", "r²SCAN+SOC single point with band energies (22 atoms, 18 k-points, with a search for the band edges over many further k-points): 39 s on 16 vCPUs (AMD EPYC).", "Together these used 70 vCPU-hours."]}}